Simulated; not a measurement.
{"formula": "NaPO3NH3", "space_group": "P6_3", "property": "point defect", "of": {"defect": "interstitial Na"}, "method": {"name": "HSE06 supercell at one k-point, with the atoms held where r²SCAN left them after a search in PBEsol, and corrected for its size", "program": "VASP 6.6.1, with our DFT code for the band gap and the permittivities, and pydefect 0.10.1 for the correction"}, "notes": ["Charges from +1 to −1 were calculated, in a supercell of 108 atoms whose images lie 9.9 Å apart. There, at one mean-value k-point, away from Γ, VASP relaxed seven defect structures with PBEsol, and then, with r²SCAN, the best at each charge that the defect held. A relaxation stops, often at its first step in the second functional, once it is predicted to gain under 4 meV more in the first or 8 meV in the second, and that gain is counted. One that runs out of steps may have up to 50 meV left. The size correction (after Kumagai and Oba) uses a static permittivity of 4.4 to 5.6 by axis.", "Only its likeliest places were calculated, so a lower one may have been missed. Only the nearest neighbours are listed, so longer bonds may be left out.", "The remaining notes are on the crystal's structure and ground state.", "The gap in r²SCAN is typically 20 to 30% too narrow, by our tests."], "caution": "Some of these results are doubtful; see the notes after them.", "values": {"host_band_gap_eV": 7.06, "stable_charges": [1], "further_charges_may_be_stable": true, "transition_levels": []}, "structure": {"cell": {"a": 5.743, "c": 5.995}, "sites": [["Na", "2a", 0, 0, 0], ["P", "2b", "1/3", "2/3", 0.1901], ["O", "6c", 0.1495, 0.3739, 0.2485], ["N", "2b", "1/3", "2/3", 0.8923], ["H", "6c", 0.1549, 0.6473, 0.8314]], "relaxed_in": "r²SCAN", "starting_structure": "a calculated one from the Materials Project"}, "ground_state": {"method": "r²SCAN", "program": "our DFT code", "energy_above_hull_meV_per_atom": 0, "magnetic_order": "none"}, "notes_on_the_results": {"notes": ["VASP then ran HSE06 on three of the defect's structures and on the perfect cell, with the atoms held. Those are the states that were stable in r²SCAN or might become so, and the hybrid hasn't tested any other charge. The valence-band top is the perfect cell's highest level, moved by r²SCAN's step from its k-point to the true top, and the gap of 7.1 eV is HSE06's by our DFT code.", "The study in r²SCAN has these doubts. A charge more negative than 0 would be unusual for this defect, and isn't counted. Whether a charge more negative than +1 is stable isn't known, since that turns on an energy that this method can't give. The hybrid ran only on its structures, so a level beside a charge of −1 isn't settled here either.", "As the Fermi level rises through the gap, the defect's charge seems to go from +1 to −1. (+1/−1) isn't settled, and came out 5.03 eV above the valence-band top and 2.04 eV below the conduction-band bottom. It takes more than one electron at once (negative U), and there the charge 0 lies 0.57 eV higher.", "Counting from the valence-band top, the study from r²SCAN's energies, in the same gap, has (+1/−1) at 4.91 eV. Not all of that study's levels are settled.", "At a charge of +1, it has 4 H at 2.11 to 2.57 Å, 4 O at 2.26 to 2.53 Å, 1 N at 2.35 Å, 2 P at 2.60 to 2.86 Å and 1 Na at 2.95 Å. At a charge of −1, it has 4 O at 2.20 to 2.39 Å, 1 N at 2.20 Å and 2 H at 2.54 to 2.64 Å, and one H atom has moved 1.7 Å away from it.", "At a charge of −1 the defect has more electrons than its kind usually holds. The extra electrons may be trapped on the host's atoms beside it, and no run shows whether they would be lower if trapped far away.", "HSE06 often makes so wide a gap too narrow, by a few tenths of an eV or, in the widest, by over 2 eV, so levels may lie further from one edge or both than is given, and one just inside the true gap may be missed."], "on_the_method": {"known_error": "This sort of defect wasn't checked systematically, but donors' levels deeper than 0.1 eV were 0.3 eV from measured ones on average, and anion vacancies' 0.5 eV."}}, "run_times": {"this_property": ["Our DFT code, r²SCAN single point (18 atoms, 4×4×4 k-mesh): 7 s on 4 vCPUs (AMD EPYC).", "Our DFT code, HSE06 single point (18 atoms, 4×4×4 k-mesh): 22 s on 16 vCPUs (AMD EPYC).", "Our DFT code, r²SCAN single point with band energies (18 atoms, 5×5×5 k-mesh, bands at 4 k-points): 12 s on 4 vCPUs (AMD EPYC).", "Our DFT code, r²SCAN DFPT Γ-point phonons, permittivity and Born charges with their ground state (18 atoms, 4×4×4 k-mesh, further k-points of its own for the field's response): 21 s on 16 vCPUs (AMD EPYC).", "pydefect, finite-size charge corrections, 9 runs: 2 to 4 s each on 4 vCPUs, summing to 26 s.", "Its runs, timed or not, include those on the perfect crystal, and the semilocal search for the defect's structures."]}}